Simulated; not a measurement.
{"formula": "Sr2GeS8O28", "space_group": "P2_1/c", "property": "electronic permittivity and Born charges", "method": {"name": "HSE06 perturbation theory, with the ions held, on the structure from r²SCAN", "program": "dft", "known_error": "In our tests of HSE06 on 19 crystals without moments, the electronic permittivity was typically 2% from the measured one, and at worst 35% too low."}, "notes": ["The indices and the reflectance, at normal incidence, hold well below the gap and above the vibrations, and the polarisability is by Clausius and Mossotti's relation. A single permittivity is a mean over directions, and the single index and the reflectance follow from the mean electronic permittivity. The principal indices are listed lowest first, and the birefringence is their spread.", "Tensors have x along a and y in the plane of a and b, and a Born tensor is that of the atom at its site's listed position, with a row for each direction of the field. An element's sites are numbered in the structure's order.", "The structure's stability wasn't tested in HSE06.", "The remaining notes are on the crystal's structure and ground state.", "The gap in r²SCAN is typically 20 to 30% too narrow, by our tests."], "values": {"electronic_permittivity": 2.29, "refractive_index": 1.51, "principal_refractive_indices": [1.506, 1.513, 1.524], "birefringence": 0.018, "reflectance_below_the_gap": 0.042, "electronic_polarisability_Å3_per_formula_unit": 40.4, "electronic_permittivity_tensor": [[2.28, 0, -0.02], [0, 2.29, 0], [-0.02, 0, 2.32]], "born_charges_e": [{"site": "Sr", "mean": 2.83, "tensor": [[2.82, -0.2, 0], [-0.36, 2.82, -0.12], [0.04, 0.21, 2.84]]}, {"site": "Ge", "mean": 4.01, "tensor": [[3.13, 0.59, 0.41], [0.54, 4.54, 0.11], [-0.32, -0.42, 4.37]]}, {"site": "S1", "mean": 3.33, "tensor": [[3.38, 0.3, 0.1], [-0.08, 3.72, 0.2], [0.36, 0.14, 2.91]]}, {"site": "S2", "mean": 3.48, "tensor": [[3.5, -0.27, -0.28], [-0.29, 3.23, -0.18], [-0.39, 0.59, 3.72]]}, {"site": "S3", "mean": 3.54, "tensor": [[3.18, -0.05, -0.39], [0.41, 3.29, -0.53], [0.34, 0.52, 4.16]]}, {"site": "S4", "mean": 3.38, "tensor": [[3.83, 0.34, -0.07], [0.3, 3.37, -0.31], [-0.35, 0.11, 2.94]]}, {"site": "O1", "mean": -1.12, "tensor": [[-0.83, 0.02, -0.08], [-0.14, -1.43, -0.52], [-0.2, -0.39, -1.09]]}, {"site": "O2", "mean": -1.29, "tensor": [[-1.98, -0.34, -0.35], [-0.46, -0.9, -0.17], [-0.13, 0.01, -1.0]]}, {"site": "O3", "mean": -1.42, "tensor": [[-2.39, 0.52, -0.18], [0.45, -0.98, 0.1], [-0.16, 0.06, -0.87]]}, {"site": "O4", "mean": -1.57, "tensor": [[-0.96, -0.3, -0.34], [-0.39, -1.26, -0.5], [-0.66, -0.79, -2.48]]}, {"site": "O5", "mean": -1.48, "tensor": [[-0.93, 0.03, 0.02], [0.09, -2.4, -0.7], [0.05, -0.63, -1.1]]}, {"site": "O6", "mean": -1.58, "tensor": [[-1.29, -0.43, 0.86], [-0.51, -1.38, 0.64], [0.93, 0.65, -2.05]]}, {"site": "O7", "mean": -1.34, "tensor": [[-0.8, -0.23, 0.12], [-0.23, -2.14, 0.38], [0.03, 0.25, -1.08]]}, {"site": "O8", "mean": -1.5, "tensor": [[-1.56, -0.79, 0.33], [-0.84, -1.81, 0.56], [0.39, 0.47, -1.14]]}, {"site": "O9", "mean": -1.32, "tensor": [[-0.86, 0.07, 0.18], [0, -1.03, -0.44], [0.07, -0.53, -2.08]]}, {"site": "O10", "mean": -1.24, "tensor": [[-1.55, -0.45, 0.2], [-0.55, -1.23, 0.16], [0.13, 0, -0.94]]}, {"site": "O11", "mean": -1.17, "tensor": [[-1.22, -0.06, -0.66], [-0.12, -0.85, -0.13], [-0.56, -0.01, -1.42]]}, {"site": "O12", "mean": -1.19, "tensor": [[-1.5, 0.17, 0.66], [0.08, -0.78, -0.08], [0.53, -0.17, -1.29]]}, {"site": "O13", "mean": -1.16, "tensor": [[-0.92, -0.27, -0.16], [-0.13, -1.38, -0.49], [0.03, -0.53, -1.18]]}, {"site": "O14", "mean": -1.21, "tensor": [[-1.48, 0.53, -0.17], [0.33, -1.14, 0.22], [-0.27, 0.16, -1.02]]}]}, "structure": {"cell": {"a": 7.005, "b": 13.101, "c": 13.39, "beta": 114.04}, "sites": [["Sr", "4e", 0.3555, 0.1359, 0.6589], ["Ge", "2a", 0, 0, 0], ["S", "4e", 0.1246, 0.7201, 0.5883], ["S", "4e", 0.1853, 0.5284, 0.895], ["S", "4e", 0.2654, 0.0833, 0.2291], ["S", "4e", 0.2801, 0.1505, 0.9397], ["O", "4e", 0.0354, 0.6972, 0.0147], ["O", "4e", 0.0368, 0.0431, 0.6578], ["O", "4e", 0.0439, 0.1865, 0.8614], ["O", "4e", 0.081, 0.0223, 0.1492], ["O", "4e", 0.1419, 0.6258, 0.5276], ["O", "4e", 0.2188, 0.0826, 0.3336], ["O", "4e", 0.2489, 0.1885, 0.1977], ["O", "4e", 0.2457, 0.0604, 0.0013], ["O", "4e", 0.2661, 0.0063, 0.5062], ["O", "4e", 0.3079, 0.6037, 0.8695], ["O", "4e", 0.311, 0.7364, 0.6838], ["O", "4e", 0.3631, 0.1196, 0.8637], ["O", "4e", 0.3821, 0.2313, 0.0139], ["O", "4e", 0.4583, 0.0323, 0.2492]], "relaxed_in": "r²SCAN", "starting_structure": "a calculated one from the Materials Project"}, "ground_state": {"method": "r²SCAN", "program": "dft", "energy_above_hull_meV_per_atom": 0, "magnetic_order": "none"}, "run_times": {"this_property": ["HSE06 single point (78 atoms, 4 k-points): 69 s on 16 vCPUs (Intel Xeon).", "HSE06 DFPT permittivity and Born charges with their ground state (78 atoms, 4 k-points, further k-points of its own for the field's response): 6.3 min on 32 vCPUs (Intel Xeon).", "Together these used 3.7 vCPU-hours."]}}